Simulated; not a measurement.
{"formula": "Y5Rh2Te2", "space_group": "Cmce", "property": "orbital make-up of the electronic states", "method": {"name": "r²SCAN+rVV10, with Löwdin's projections of the states", "program": "our DFT code", "known_error": "In our tests on 61 crystals, our DFT code and VASP agreed within 0.05 eV on a centre and 1 point on a share nine times in ten, but another choice of orbitals often changes a share by 10 to 60% of itself, and typically moves a centre by 0.1 eV, or by 0.3 for an early metal's d and 0.7 for a metal's p."}, "notes": ["Our DFT code projects the states on free atoms' orbitals, made orthogonal by Löwdin's method, and our own script averages over energy, so counts and shares are approximate.", "A shell's centre is the mean energy of the middle 80% of its filled states, over all its element's atoms, and its marks are the means around their 10% and 90% points. Its count includes its share of the bonds, so a formally empty shell has one too.", "Energies are from the Fermi level, and states are counted down to −12 eV, or −17 for Y 4d, Te 5s and Te 5p. A shell may have gaps between its marks, so its centre is a mean and needn't be a level. Weight in a distant band can pull a mark far out, and the centre too.", "Densities of states are of both spins, and are converged to about 5%, except beside narrow peaks and in dips. Those at the Fermi level are averaged over about 0.1 eV, so beside a steep edge they take in its tail.", "The rest of the states lies in shells that aren't named, such as most elements' outer s, or in no orbital, as between the atoms. Most metals' empty p shells aren't projected on, so their neighbours' counts and shares take in part of that weight.", "The d shell of Y is wide enough to take in part of the neighbours' states, so its weight in the filled states and at the Fermi level can be too high.", "These states are calculated without spin–orbit coupling, which would split Te 5p."], "caution": "The crystal's structure or ground state is in some doubt; see the notes after the results.", "values": {"filled_shells": {"Y 4d": {"electrons_per_atom": 2.0, "centre_eV": -2.38, "lower_mark_eV": -5.4, "upper_mark_eV": -0.3}, "Rh 4d": {"electrons_per_atom": 8.4, "centre_eV": -2.54, "lower_mark_eV": -3.3, "upper_mark_eV": -1.7}, "Te 5s": {"electrons_per_atom": 1.7, "centre_eV": -12.31, "lower_mark_eV": -12.6, "upper_mark_eV": -11.1}, "Te 5p": {"electrons_per_atom": 4.6, "centre_eV": -3.99, "lower_mark_eV": -5.2, "upper_mark_eV": -2.2}}, "states_at_the_fermi_level_per_eV_per_atom": 0.47, "mean_states_per_eV_per_atom_in_ranges_from_the_fermi_level": {"−1.5 to 0 eV": 0.44, "−0.3 to 0 eV": 0.51, "0 to 0.3 eV": 0.73, "0 to 1.5 eV": 0.82}, "shares_at_the_fermi_level_percent": {"Y 4d": 72, "Rh 4d": 7, "Te 5p": 3, "the rest": 18}, "states_at_the_fermi_level_per_eV_per_atom_of_its_element": {"Y 4d": 0.61, "Rh 4d": 0.14, "Te 5s": 0.006, "Te 5p": 0.074}}, "structure": {"cell": {"a": 15.581, "b": 7.74, "c": 7.7}, "sites": [["Y", "4a", 0, 0, 0], ["Y", "16g", 0.1184, 0.1604, 0.3412], ["Rh", "8f", 0, 0.1391, 0.6379], ["Te", "8d", 0.2091, 0, 0]], "relaxed_in": "r²SCAN+rVV10", "starting_structure": "a calculated one from the Alexandria database"}, "ground_state": {"method": "r²SCAN+rVV10", "program": "our DFT code", "energy_above_hull_meV_per_atom": 16, "magnetic_order": "ferromagnetic", "kind_of_order_is_decided_in_this_method": false}, "notes_on_the_results": {"notes": ["Within 1.5 eV of the Fermi level the density of states, per eV and atom and averaged over about 0.1 eV, is highest (1.08) at +1.35 eV. Within 1.5 eV of the Fermi level it is lowest (0.037) at −1.15 eV.", "The remaining notes are on the crystal's structure and ground state.", "The magnetic order is undecided, since a rougher run with opposed spins, which are slight within the atomic spheres, ended near or below parallel spins and wasn't followed up. DFT often gives a metal weak moments that the real one lacks, so this one's may not be real."]}, "run_times": {"this_property": ["Our DFT code, r²SCAN+rVV10 single point with density of states (18 atoms, 5×5×5 k-mesh, 900-point k-mesh for the density of states, spin-polarised): 2.5 min on 16 vCPUs (AMD EPYC)."]}}